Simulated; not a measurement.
{"formula": "CsInTe2", "space_group": "C2/c", "property": "the band gap in LAK, TASK, mTASK or HLE17, semilocal stand-ins for a hybrid", "method": {"name": "a meta-GGA made for gaps, starting from the crystal as relaxed in r²SCAN+rVV10", "program": "VASP 6.6.1", "settings": {"functional": "mTASK"}, "run_in": "mTASK", "in_general": "Each meta-GGA is self-consistent on the ground state's structure and magnetic order, without spin–orbit coupling. Against measured gaps, our mean signed errors for s–p semiconductors and for insulators over 4.5 eV were: TASK +0.1 and −0.5 eV, mTASK +0.4 and +0.5, LAK −0.2 and −2.4, HLE17 −0.3 and −1.7, and r²SCAN −0.6 and −2.5. All were low for oxides with empty d shells, and TASK averaged −0.7 in oxides and fluorides. VASP gives the levels, and our own scripts find the band edges. Any check in GPAW calls Libxc through a wrapper of our own for LAK and HLE17, and makes some of its PAW files afresh."}, "values": {"band_gap_in_mTASK_in_eV": 2.98, "excess_of_the_least_direct_gap_over_the_band_gap_in_mTASK_in_eV": 0}, "structure": {"cell": {"a": 12.387, "b": 12.387, "c": 18.161, "beta": 99.83}, "sites": [["Cs", "8f", 0.0354, 0.1874, 0.3966], ["Cs", "8f", 0.2158, 0.4368, 0.1125], ["In", "8f", 0.1028, 0.1871, 0.6647], ["In", "8f", 0.1463, 0.4368, 0.8334], ["Te", "4e", 0, 0.4209, 0.25], ["Te", "4e", 0, 0.9542, 0.25], ["Te", "8f", 0.0471, 0.3127, 0.9314], ["Te", "8f", 0.2042, 0.0606, 0.5679], ["Te", "8f", 0.2337, 0.188, 0.2513]], "relaxed_in": "r²SCAN+rVV10", "starting_structure": "a measured one from the Crystallography Open Database"}, "notes_on_the_results": {"notes": ["Band gap in mTASK, by VASP, on the structure that r²SCAN+rVV10 gave: 2.98 eV, direct, at Γ.", "Band gap in r²SCAN+rVV10 itself, by our DFT code in the ground state: 1.91 eV, direct, at Γ."]}, "run_times": {"this_calculation": ["VASP, mTASK ground state and band-edge search (32 atoms, 9 k-points): 2.1 h on 16 vCPUs (AMD EPYC)."]}}